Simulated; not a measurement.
{"formula": "Sc5Te8", "space_group": "C2/m", "property": "relaxed structure and formation energy", "method": {"name": "r²SCAN+rVV10", "program": "dft", "known_error": "On compounds with a large volume per atom in our tests, it missed measured formation enthalpies by 0.06 eV per atom and volumes by 1.7% on average. Its competing phases and elements may have used one too. Put on one zero, their energies agreed within 0.13 meV per atom in nine of ten, but about one magnetic run in fifty ended in another state."}, "notes": ["A learned potential took the relaxation's first steps, and DFT finished it. No distortion of lower symmetry was looked for, except any that an order of spins or orbitals brings, so the crystal may be unstable against one.", "The values with spin–orbit coupling rest on a further run, with no atom moved. All the others leave it out.", "The hull is built from a list of measured and predicted phases of these elements, in the same method. Most of those were relaxed by a learned potential and then loosely by DFT, which in a few left the potential's cell as it was.", "In our tests the cohesive energies of 22 transition metals missed by 0.4 eV per atom on average, and a compound carries its elements' errors in proportion.", "The states at the Fermi level are averaged over about 0.1 eV.", "A label such as Sc1 counts that element's sites, in the structure's order.", "The formation energy is relative to hcp Sc (ferromagnetic in r²SCAN+rVV10, unlike the real metal; the moments lower that metal by about 40 meV per Sc atom) and trigonal Te.", "Our list of phases has no other structure of this formula, so none was compared."], "structure": {"cell": {"a": 13.541, "b": 8.198, "c": 9.709, "beta": 133.4}, "sites": [["Sc", "2a", 0, 0, 0], ["Sc", "4h", 0, 0.263, 0.5], ["Sc", "4i", 0.2637, 0, 0.0094], ["Te", "4i", 0.0344, 0, 0.3295], ["Te", "4i", 0.4525, 0, 0.6658], ["Te", "8j", 0.2073, 0.2479, 0.1699]], "relaxed_in": "r²SCAN+rVV10", "before_relaxation": {"source": "a calculated one from the Alexandria database", "space_group": "C2/m", "cell": {"a": 13.732, "b": 8.205, "c": 9.807, "beta": 133.7}, "sites": [["Sc", "2a", 0, 0, 0], ["Sc", "4h", 0, 0.2628, 0.5], ["Sc", "4i", 0.2622, 0, 0.0095], ["Te", "4i", 0.0341, 0, 0.329], ["Te", "4i", 0.4546, 0, 0.667], ["Te", "8j", 0.2077, 0.2483, 0.1701]]}}, "values": {"formation_energy_eV_per_atom": -1.357, "energy_above_hull_meV_per_atom": 29, "cohesive_energy_eV_per_atom": 4.52, "band_gap_eV": 0.0, "states_at_fermi_level_per_eV_per_atom": 0.28, "unenhanced_sommerfeld_coefficient_mJ_per_K2_per_mol_of_atoms": 0.67, "density_g_per_cm3": 5.28, "volume_Å3_per_atom": 30.12, "magnetic_order": "none", "formation_energy_with_spin_orbit_eV_per_atom": -1.356, "band_gap_with_spin_orbit_eV": 0.0, "states_at_fermi_level_with_spin_orbit_per_eV_per_atom": 0.23, "dimensions_of_bonding": 3, "is_polar": false, "nearest_neighbours_Å": {"Sc–Te": 2.84}, "neighbours": {"Sc1": "6 Te (4 at 2.89 and 2 at 2.90 Å) and 2 Sc at 3.51 Å [ScTe₆ octahedron]", "Sc2": "6 Te (2 at 2.86, 2 at 2.92 and 2 at 2.94 Å) [ScTe₆ octahedron, angles 86 to 95°]", "Sc3": "6 Te at 2.84 to 2.98 Å and 1 Sc at 3.51 Å [ScTe₆ octahedron, angles 86 to 93°]", "Te1": "4 Sc (1 at 2.90, 2 at 2.94 and 1 at 2.98 Å)", "Te2": "3 Sc (1 at 2.84 and 2 at 2.86 Å)", "Te3": "4 Sc at 2.89 to 2.96 Å"}, "lowest_mixture_of_other_formulas": [{"formula": "Sc2Te3", "space_group": "Fddd", "share_of_atoms": 0.962, "formation_energy_eV_per_atom": -1.442, "structure_is_from": "the Materials Project"}, {"formula": "Te", "share_of_atoms": 0.038}], "energy_above_that_mixture_meV_per_atom": 29}, "notes_on_the_results": {"notes": ["Through its 6 Te, Sc1 shares faces with 2 Sc, and corners with 12 Sc (Sc–Te–Sc 130 to 131°). Through its 6 Te, Sc2 shares edges with 6 Sc, and corners with 4 Sc (Sc–Te–Sc 131°). Through its 6 Te, Sc3 shares a face with 1 Sc, edges with 6 Sc, and corners with 2 Sc (Sc–Te–Sc 130°).", "The relaxed crystal is itself among the listed phases, one from Alexandria.", "No lower state came from starting with parallel spins."]}, "run_times": {"relaxation_and_ground_state": ["The learned potential PET-MAD, first guess at the structure, which DFT may not use (13 atoms): 13 s on 4 vCPUs (AMD EPYC).", "r²SCAN+rVV10 single point, 5 runs (13 atoms): from 12 s (3×3×3 k-mesh, spin-polarised) to 38 s (96 k-points, spin-polarised, light settings) on 4 vCPUs, summing to 2.2 min.", "r²SCAN+rVV10 relaxation (13 atoms, 100 k-points, 5 steps): 11 s on 16 vCPUs (AMD EPYC).", "r²SCAN+rVV10 single point with band energies (13 atoms, 108 k-points, bands at 185 k-points): 48 s on 4 vCPUs (AMD EPYC).", "r²SCAN+rVV10 single point with density of states (13 atoms, 45 k-points, 360-point k-mesh for the density of states): 27 s on 4 vCPUs (AMD EPYC 9R45).", "r²SCAN+rVV10+SOC single point with density of states (13 atoms, 45 k-points, 360-point k-mesh for the density of states): 83 s on 16 vCPUs (Intel Xeon Platinum 8488C).", "Together these used 40 vCPU-minutes."]}}